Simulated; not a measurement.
{"material": "Bi₂Se₃ on InSe, parallel", "series": ["One layer on InSe, parallel, on a common lattice: the upper layer changes", "Bi₂Se₃ on one layer, parallel, on a common lattice: the lower layer changes"], "method": "Plane-wave PAW DFT in VASP, with static nuclei and a dipole correction, for a free-standing stack. It's relaxed in r²SCAN+rVV10 at 380 eV and 9×9 k-points, and again in each of rev-vdW-DF2, optB86b-vdW and LDA, on that method's own lattice. The layers are strained to one lattice, at which their tensions cancel, so there is no moiré. HSE06-D3(BJ) gives single points on the r²SCAN+rVV10 structures, at 380 eV and 9×9 k-points. Levels are generalised Kohn–Sham ones, on the mesh and the lines of symmetry, or for HSE06 on its mesh and at the main method's edges and valleys. Spin–orbit coupling is left out unless it's named, and starts with spin were tried in r²SCAN+rVV10. Each layer's type of structure is assumed, and it may never have been made in that form. The whole upper layer is shifted along the cell's long diagonal, and at each shift only its mean place in the plane is held. Each stacking keeps its symmetry, which in the hollows is threefold. Barriers and stresses are read from a Fourier series through those energies and slopes. Real bilayers switch by moving their walls, so the barrier gives no coercive field. The FFT grids are set by hand, so that compared runs share them, and VASP warns wherever one is under its accurate size.", "definitions": "In the eclipsed stacking the facing anions lie over each other, and the hollow ones are a third and two thirds of the cell's long diagonal from it. A stacking's letters are its planes' sites from the bottom, with capitals for the anions and a space between layers. Two layers are parallel if the sites run the same way from the first plane of each to its second. The binding energy is against the layers alone on the same lattice, per area of one interface, and a spacing is between the facing planes of atoms. The potential's step is the electrostatic potential in the vacuum above less that below, and so is positive where the dipole points up. An electron's vacuum level is that much higher below than above. The polarisation is the dipole per area, which is ε₀ times the step. The moved electrons are those that cross the middle of a gap as the layers are put together.", "known_errors": ["Against measurements, r²SCAN+rVV10's mean absolute error, as a share of their mean, is 16% for the steps of BN's and four dichalcogenides' parallel stacks of 2 to 6 layers (chiefly Wang et al., arXiv:2108.07659, and Cao et al., arXiv:2407.20303; 14 values, mostly too low; 18% in changes between like cases, with 13 of 16 the right way; mark met); 2.8% for a BN bilayer's steps up to 1.7 GPa (arXiv:2609.30491; 5 values, mostly too high; 13% in changes between like cases, with 10 of 10 the right way; mark met); 6% for the splittings at K between the layers of WSe₂ (2 values; 36% in changes between like cases, with 1 of 1 the right way; mark met); 7% for bilayers' shear modes (10 values, mostly too low; 29% in changes between like cases, with 4 of 4 the right way; mark met); 6% for their breathing modes (7 values, mostly too low; 48% in changes between like cases, with 5 of 5 the right way; mark met); 51% for a shear wall's width in WS₂ (Weston et al., arXiv:1911.12664, who don't define it; 1 value, too high; mark missed); 0.3% for hexagonal layers' lattice constants, against their bulk crystals' (11 values, mostly too high; 2.2% in changes between like cases, with 53 of 53 the right way; mark met); 1.6% for the distances between layers' middles, against their bulk crystals' (13 values, mostly too high; 3.4% in changes between like cases, with 67 of 67 the right way; mark met). The marks are our own, and were set beforehand.", "Barriers and binding energies weren't checked against measurements. In an early sample of these bilayers, the bridge's energy differs from the RPA's by 6% (40 cases, and 30% at worst) in r²SCAN+rVV10, and by 77% (40 cases, mostly above, and 124% at worst) in HSE06-D3(BJ). Neither the RPA nor HSE06-D3(BJ) has its own spacings, on which that energy depends steeply.", "The LDA has no long-range dispersion. Its binding energies in an early sample of bilayers differ from r²SCAN+rVV10's by 34% (144 cases, mostly below, and 50% at worst).", "In an early sample, Quantum ESPRESSO differs from VASP by 7% (47 cases, mostly below, and at worst −9.9 against +1.9 mV) in the step, and 11% (56 cases, mostly below, and 18% at worst) in the bridge's energy. Each such percentage is the sum of the differences' sizes over the sum of the values'. A later case can differ by more than the sample's worst.", "A Janus layer's own step differs between the codes through Quantum ESPRESSO's potentials, which were made for PBE. In one MoSSe layer its step is 11% under VASP's with PseudoDojo's and 5% over with SG15's, while harder potentials move VASP's by under 2%.", "Band edges and gaps weren't checked against measurements. These methods' gaps, HSE06's included, are usually under a free layer's quasiparticle gap.", "That coupling would move an edge on those atoms by tenths of an eV, and usually narrow the gap."], "layers_from_the_bottom": [{"layer": "InSe", "structure": "of GaSe's type", "r²SCAN+rVV10": {"own_lattice_constant_A": 4.005, "strain_percent": 1.66, "size_of_its_own_step_V": 0.0}}, {"layer": "Bi₂Se₃", "structure": "of Bi₂Se₃'s type", "r²SCAN+rVV10": {"own_lattice_constant_A": 4.127, "strain_percent": -1.35, "size_of_its_own_step_V": 0.0}}], "symmetry": "The two hollow stackings aren't related by symmetry, so they can differ in energy, and their dipoles needn't be opposite.", "lattice_constant_A": {"r²SCAN+rVV10": 4.071, "rev-vdW-DF2": 4.094, "optB86b-vdW": 4.083, "LDA": 4.02}, "binding_energy_in_the_lower_hollow_meV_per_A2": {"r²SCAN+rVV10": 16.28, "LDA": 12.66}, "stackings": {"first hollow": {"sites": "AbbA BcAbC", "spacing_A": {"r²SCAN+rVV10": 3.016, "rev-vdW-DF2": 2.895, "optB86b-vdW": 2.9, "LDA": 2.727}, "upward_force_left_on_the_upper_layer_eV_per_A_per_cell": {"HSE06-D3(BJ)": -0.115}, "electrons_moved_up_1e12_per_cm2": {"r²SCAN+rVV10": [1.09]}, "shear_mode_of_rigid_layers_per_cm": {"r²SCAN+rVV10": 11.8, "optB86b-vdW": 12.1, "LDA": 13.6}, "breathing_mode_of_rigid_layers_per_cm": {"r²SCAN+rVV10": 21.2, "rev-vdW-DF2": 21.6, "optB86b-vdW": 21.5, "LDA": 24.3}, "gap_eV": {"r²SCAN+rVV10": 1.062, "rev-vdW-DF2": 0.706, "optB86b-vdW": 0.752, "LDA": 0.655, "HSE06": 1.296}, "valence_and_conduction_edges_against_the_vacuum_above_eV": {"r²SCAN+rVV10": [-5.859, -4.796], "rev-vdW-DF2": [-5.815, -5.109], "optB86b-vdW": [-5.774, -5.021], "LDA": [-5.738, -5.083], "HSE06": [-6.045, -4.749]}, "their_places": {"r²SCAN+rVV10": ["0.12 of the way from Γ to K, with 58% and 42% on the layers from the bottom", "Γ, with 7% and 93% on the layers from the bottom"], "HSE06": ["0.12 of the way from Γ to K, with 53% and 47% on the layers from the bottom", "Γ, with 6% and 94% on the layers from the bottom"]}}, "second hollow": {"sites": "AbbA CaBcA", "energy_over_the_first_hollow_meV_per_cell": {"r²SCAN+rVV10": -2.19, "LDA": -3.96, "HSE06-D3(BJ)": -3.01}, "spacing_A": {"r²SCAN+rVV10": 3.006, "rev-vdW-DF2": 2.881, "optB86b-vdW": 2.885, "LDA": 2.71}, "upward_force_left_on_the_upper_layer_eV_per_A_per_cell": {"HSE06-D3(BJ)": -0.113}, "electrons_moved_up_1e12_per_cm2": {"r²SCAN+rVV10": [0.52]}, "shear_mode_of_rigid_layers_per_cm": {"r²SCAN+rVV10": 12.0, "optB86b-vdW": 12.5, "LDA": 14.0}, "breathing_mode_of_rigid_layers_per_cm": {"r²SCAN+rVV10": 21.2, "rev-vdW-DF2": 21.6, "optB86b-vdW": 21.6, "LDA": 24.1}, "gap_eV": {"r²SCAN+rVV10": 1.037, "rev-vdW-DF2": 0.665, "optB86b-vdW": 0.711, "LDA": 0.598, "HSE06": 1.27}, "valence_and_conduction_edges_against_the_vacuum_above_eV": {"r²SCAN+rVV10": [-5.831, -4.795], "rev-vdW-DF2": [-5.772, -5.108], "optB86b-vdW": [-5.731, -5.02], "LDA": [-5.674, -5.075], "HSE06": [-6.017, -4.747]}, "their_places": {"r²SCAN+rVV10": ["0.12 of the way from Γ to K, with 56% and 44% on the layers from the bottom", "Γ, with 9% and 91% on the layers from the bottom"], "HSE06": ["0.12 of the way from Γ to K, with 51% and 49% on the layers from the bottom", "Γ, with 8% and 92% on the layers from the bottom"]}}, "bridge": {"sites": "midway between the hollows", "energy_over_the_first_hollow_meV_per_cell": {"r²SCAN+rVV10": 20.26, "LDA": 23.84, "HSE06-D3(BJ)": 32.09}, "spacing_A": {"r²SCAN+rVV10": 3.154, "LDA": 2.875}, "upward_force_left_on_the_upper_layer_eV_per_A_per_cell": {"HSE06-D3(BJ)": -0.109}}, "eclipsed": {"sites": "AbbA AbCaB", "energy_over_the_first_hollow_meV_per_cell": {"r²SCAN+rVV10": 95.12, "LDA": 97.22, "HSE06-D3(BJ)": 153.78}, "spacing_A": {"r²SCAN+rVV10": 3.787, "rev-vdW-DF2": 3.671, "optB86b-vdW": 3.665, "LDA": 3.559}, "upward_force_left_on_the_upper_layer_eV_per_A_per_cell": {"HSE06-D3(BJ)": -0.087}}}, "sliding_between_the_hollows": {"change_in_the_step_from_the_first_to_the_second_mV": {"r²SCAN+rVV10": 2.8, "rev-vdW-DF2": 20.2, "optB86b-vdW": 19.9, "LDA": 31.2, "HSE06-D3(BJ)": -1.0}, "half_the_change_in_polarisation_pC_per_m": {"r²SCAN+rVV10": 0.012, "rev-vdW-DF2": 0.089, "optB86b-vdW": 0.088, "LDA": 0.138, "HSE06-D3(BJ)": 0.004}, "barrier_from_the_lower_hollow_meV_per_cell": {"r²SCAN+rVV10": 22.46, "LDA": 27.82}, "barrier_from_the_lower_hollow_meV_per_A2": {"r²SCAN+rVV10": 1.564, "LDA": 1.988}, "barrier_from_the_higher_hollow_meV_per_cell": {"r²SCAN+rVV10": 20.27, "LDA": 23.86}, "largest_shear_stress_out_of_the_lower_hollow_MPa": {"r²SCAN+rVV10": 332.0, "LDA": 430.0}}, "r²SCAN+rVV10_along_the_long_diagonal": {"shift_from_the_eclipsed_stacking_A": [0.0, 1.175, 2.351, 2.938, 3.526, 4.114, 4.701, 5.877], "energy_meV_per_cell": [95.12, 61.58, 0.0, 11.81, 20.26, 10.47, -2.19, 61.21], "spacing_A": [3.787, 3.458, 3.016, 3.096, 3.154, 3.087, 3.006, 3.457]}, "r²SCAN+rVV10_structure_in_the_second_hollow": {"cell_A": [[3.526, -2.0357, 0.0], [3.526, 2.0357, 0.0], [0.0, 0.0, 30.0]], "fractional_positions": {"Se": "0.0000 0.0000 0.2431; 0.0000 0.0000 0.4190; 0.6667 0.6667 0.5192; 0.3333 0.3333 0.6379; 0.0000 0.0000 0.7565", "In": "0.3333 0.3333 0.2845; 0.3333 0.3333 0.3776", "Bi": "0.0000 0.0000 0.5723; 0.6667 0.6667 0.7035"}}, "run_times": ["r²SCAN+rVV10 relaxation in VASP, 8 runs (4 to 5 atoms): 83 to 314 s each on 8 vCPUs (AMD EPYC, Intel Xeon).", "r²SCAN+rVV10 relaxation in VASP, 12 runs (4 to 9 atoms): 180 to 1,521 s each on 16 vCPUs (AMD EPYC, Intel Xeon).", "r²SCAN+rVV10 single point and bands in VASP, 2 runs (9 atoms): 462 to 535 s each on 16 vCPUs (AMD EPYC).", "r²SCAN+rVV10 single points in VASP, 2 runs (9 atoms): 925 to 2,512 s each on 16 vCPUs (AMD EPYC, Intel Xeon).", "rev-vdW-DF2 relaxation in VASP, 13 runs (4 to 9 atoms): 46 to 303 s each on 8 vCPUs (AMD EPYC, Intel Xeon).", "rev-vdW-DF2 relaxation in VASP, 5 runs (9 atoms): 263 to 513 s each on 16 vCPUs (AMD EPYC).", "rev-vdW-DF2 single point and bands in VASP, 2 runs (9 atoms): 182 to 210 s each on 16 vCPUs (AMD EPYC).", "rev-vdW-DF2 single point and bands with spin–orbit coupling in VASP, 2 runs (9 atoms): 499 to 524 s each on 32 vCPUs (AMD EPYC, Intel Xeon).", "rev-vdW-DF2 single points in VASP, 2 runs (9 atoms): 401 to 671 s each on 8 vCPUs (AMD EPYC, Intel Xeon).", "optB86b-vdW relaxation in VASP, 13 runs (4 to 9 atoms): 46 to 308 s each on 8 vCPUs (AMD EPYC, Intel Xeon).", "optB86b-vdW relaxation in VASP, 5 runs (9 atoms): 297 to 608 s each on 16 vCPUs (AMD EPYC, Intel Xeon).", "optB86b-vdW single point and bands in VASP, 2 runs (9 atoms): 141 to 191 s each on 16 vCPUs (AMD EPYC, Intel Xeon).", "optB86b-vdW single points in VASP, 2 runs (9 atoms): 394 to 539 s each on 8 vCPUs (AMD EPYC).", "LDA relaxation in VASP, 13 runs (4 to 9 atoms): 20 to 318 s each on 8 vCPUs (AMD EPYC, Intel Xeon).", "LDA relaxation in VASP, 5 runs (9 atoms): 374 to 2,337 s each on 16 vCPUs (AMD EPYC, Intel Xeon).", "LDA single point and bands in VASP, 2 runs (9 atoms): 154 to 181 s each on 16 vCPUs (AMD EPYC, Intel Xeon).", "LDA single points in VASP, 2 runs (9 atoms): 324 to 503 s each on 8 vCPUs (AMD EPYC).", "HSE06-D3(BJ) single point in VASP, 4 runs (9 atoms): 3,646 to 6,411 s each on 32 vCPUs (AMD EPYC, Intel Xeon).", "r²SCAN+rVV10 single points with spin in VASP, 2 runs (9 atoms): 524 to 609 s each on 16 vCPUs (AMD EPYC, Intel Xeon).", "r²SCAN+rVV10 single points of the layers, together and alone, in VASP, 2 runs (9 atoms): 280 to 497 s each on 16 vCPUs (AMD EPYC, Intel Xeon).", "r²SCAN+rVV10 relaxation in VASP (9 atoms): 747 s on 32 vCPUs (Intel Xeon)."]}